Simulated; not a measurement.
{"formula": "UNi2P2", "space_group": "I4/mmm", "property": "electric field gradients and quadrupole couplings", "method": {"name": "r²SCAN", "program": "our DFT code", "known_error": "In our tests on 74 crystals, none a known magnet or with a U, 83 quadrupole couplings lay typically 10% from the measured ones, but small ones can be far off, and in four salts with nearly degenerate d orbitals Fe's Mössbauer splittings were mostly 1.6 to 3 times too large."}, "notes": ["The gradients are for atoms at rest. Vzz is the tensor's principal value of largest size. A coupling is the size of eQVzz/h, for the isotope's tabulated quadrupole moment Q (Stone, IAEA, INDC(NDS)-0833, 2021).", "Spin–orbit coupling is left out, which can move the gradients at and beside U. In our tests it moved some heavy elements' by next to nothing, and Bi's in Bi₂Se₃ by over half.", "The gradient at Ni is less sure than the known error says. In our repeats of gradients over 0.3 × 10²¹ V/m² that passed our other checks, our DFT code's and VASP's sizes differed by over a quarter at 17 of 48 sites of Ni and 12 of 44 of Ir, against 4% of all others.", "The gradients are those of the magnetic state, whose order, uneven filling of the orbitals or slight distortion can give a site a gradient or an asymmetry that the structure's symmetry forbids. Where it makes a site's atoms differ, the largest is given. An NQR line leaves out the hyperfine field of that order, which would split it.", "The remaining notes are on the crystal's structure and ground state.", "A real form can lie above another if it is made at high pressure or temperature. DFT can also misrank two forms, as r²SCAN puts rutile above anatase, and hcp Co above bcc.", "A partly filled 5f shell has several states in r²SCAN, and a calculation can end in one that is up to 0.1 eV per atom above the lowest, with another gap and another ranking of the magnetic orders. In our tests, r²SCAN's volumes for metals with moments on uranium ran from 4% too small to 7% too large.", "DFT can miss strong correlation in the 5f bands of uranium, so the real states at the Fermi level may be quite different.", "r²SCAN can give a metal moments that are too large, or that the real one lacks, and can choose the wrong order."], "caution": "Some of these results are doubtful; see the notes after them.", "structure": {"cell": {"a": 3.803, "c": 9.92}, "sites": [["U", "2a", 0, 0, 0], ["Ni", "4d", 0, 0.5, 0.25], ["P", "4e", 0, 0, 0.3733]], "relaxed_in": "r²SCAN", "starting_structure": "a calculated one from the Materials Project"}, "values": {"sites": {"U": {"Vzz_1e21_V_per_m2": null}, "Ni": {"Vzz_1e21_V_per_m2": 1.74, "asymmetry": 0.18, "Vzz_axis": "along c", "isotope": "61Ni", "quadrupole_coupling_size_MHz": 6.83, "highest_NQR_line_MHz": 3.43}, "P": {"Vzz_1e21_V_per_m2": 6.62, "asymmetry": 0.08}}}, "ground_state": {"method": "r²SCAN", "program": "our DFT code", "energy_above_hull_meV_per_atom": 60, "magnetic_order": "antiferromagnetic"}, "notes_on_the_results": {"notes": ["In 10²¹ V/m², Vzz comes out as +7.64 (asymmetry 0.20) at U. That isn't given as a value, since the f shell may be partly filled, and this calculation can't be relied on for which of its orbitals are filled.", "By Löwdin's projections, Ni's d orbitals hold 8.90 electrons, and dxy + dx²−y² − (dxz + dyz)/2 − dz² is +0.07, with z along the axis of Vzz. These counts move charge from anions to cations, so they compare only between sites with like neighbours, and to about 0.03 electron. A positive imbalance makes Vzz more positive, but uneven p orbitals, which aren't counted, often outweigh it.", "At P, a coarser mesh of k-points may change the gradient by up to a quarter, or by 0.04 × 10²¹ V/m² where it is small.", "The remaining notes are on the crystal's structure and ground state.", "The crystal lies 60 meV per atom above another structure of this formula, one built by analogy with a form of ThNi₂P₂, in space group Pnma.", "The ground state's moments on uranium are the spins alone, without the orbital moments that spin–orbit coupling brings. The real moments on uranium, and their order, may be quite different, and in many such metals they vanish.", "In its magnetic order, a distortion strains the crystal by up to 0.5%, which is averaged out in the structure that is given."]}, "run_times": {"this_property": ["Our DFT code, r²SCAN single point with electric field gradients, 2 runs (10 atoms, spin-polarised): 2.1 min (1,512 k-points) and 4.6 min (3,240 k-points) on 16 vCPUs (AMD EPYC).", "Our DFT code, r²SCAN single point (10 atoms, 768 k-points, spin-polarised): 78 s on 16 vCPUs (AMD EPYC).", "Together these used 2.1 vCPU-hours."]}}